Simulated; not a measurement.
{"fragment": "TiF4", "formula": "TiF4", "covered_by": "C2H5*, 9 in the cell, or 6.6 a nm²", "face": "γ-TiAl(110)", "about": "Part of a network of reactions for the thermal atomic layer deposition of TiAl on itself. The slab was cut from the crystal at rev-vdW-DF2's lattice (a = 2.808, c = 4.064 Å), and is 8.4 Å thick, with its lowest 57% of atoms held and Al outermost. Its indices are those of the usual four-atom cell, whose a is √2 times that one. In rev-vdW-DF2 it had the lowest surface energy, by only 1 to 3%, of 8 endings of 5 low-index faces that aren't polar, each in its smallest cell, at chemical potentials midway between those of the film's equilibria with its two neighbouring solids. In rev-vdW-DF2's tests of this slab with Cl, CO and an adatom, a finer k-mesh than the energies' moved an energy of adsorption by up to 0.02 eV (1.3%), a wider cell (where the site was the same) by 0.02 eV (1.4%), and more held layers by 0.09 eV (6.0%), where the percentages are of those energies' mean size. The film is taken to be this form of the crystal, though it may grow in another, or be amorphous. The clean slab has no moment in rev-vdW-DF2, but r²SCAN+rVV10 has a magnetic state that is 5 meV an atom lower, which isn't used.", "method": "Plane-wave PAW DFT in our DFT code. rev-vdW-DF2 made the structures and vibrations, from starts that learned potentials proposed, and r²SCAN+rVV10, optB88-vdW and RPBE are single points on those structures. optB88-vdW is close kin to rev-vdW-DF2, so their agreement shows little. RPBE has no dispersion, so it binds large fragments too weakly, to the slab and to each other. A star marks what is adsorbed. Energies are electronic, with no zero-point energy unless they say so. PET-MAD ran with D3 dispersion. The slab is Al48Ti36, with its lowest 48 atoms held, in a cell of 1.37 nm² by 27.5 Å, with a dipole correction. Its k-mesh is 2×2 shifted for structures and 3×3 for energies, which are extrapolated from a Gaussian smearing of 0.2 eV. Each energy had a search for lower electronic states. rev-vdW-DF2's also tested for a magnet, and the other methods have spin only where it found one. In a bond or a structure the slab's atoms are marked (s) and the layer's (l), and z is from the slab's highest atom under the layer alone. Atoms count as bonded within 1.22 times the sum of their covalent radii plus 0.1 Å, and hollows of different stacking aren't told apart. Wavenumbers are with the slab held still, so by the reduced mass the stretch of a bond to one of its atoms is too low, by up to about half where that atom is much the lighter. The layer is held still too, so the stretch of a heavy atom's bond to one of its light atoms can be several times too low. The layer's copies are spectators, and whatever the equation names is added to them. Every structure has that same count, which stay whole on the slab but are arranged anew, and its energy is taken against the layer alone, as its own search arranged it, which needn't be the lowest way. What is added can squeeze the spectators into the rest of a small cell, which can cost more than on a wide face at this coverage. Only a metal atom that is added, bare or in a complex, may bond to spectators, and not if one of its ligands is their like. Any other bond to one counts as another species, and so as another step. Whether such a layer would form, or last at a process's temperature, isn't tested here.", "the_layer_alone_in_rev-vdW-DF2": {"copies_by_their_bonds": {"C to 1 Al": 7, "C to 1 Al and 2 Ti; H to 1 Ti (×2)": 2}, "it_rebuilds_the_face": "It moves atoms of the slab by up to about 1.4 Å."}, "known_errors": ["Against 9 binding energies of H, O and small molecules on Ru, Rh and Ir, derived from measurements, the mean absolute error was 0.33 eV (29% of the mean size) in rev-vdW-DF2, 0.49 (43%) in r²SCAN+rVV10, 0.33 (29%) in optB88-vdW and 0.29 (25%) in RPBE. In rev-vdW-DF2, all of them were too strong. RPBE's error is mostly that of NH₃ and two alkanes, which it binds too weakly or not at all. In rev-vdW-DF2, 7 differences between them of over 0.2 eV (0.61 on average) were 25% off, and 100% had the right sign. So rev-vdW-DF2 missed our pass mark (0.2 eV and 25%, with differences under 50% off and 85% right in sign). Trends between faces are barely tested. No measured case had a halogen, a precursor or a large ligand, or was on Mo or a compound.", "In all 26 whole reactions that were checked against tabulated enthalpies (of metal halides, carbonyls and RuO₄), all four methods put the way from the gaseous precursor to the film too far uphill, by a mean 1.6 to 1.9 eV a molecule (47% to 57% of the mean size). Their spread doesn't show this error, and how it's shared among the steps is unknown.", "That check is of clean faces. Among spectators only two values were checked, water's binding among O on Ru and CO's barrier to burning among O on Rh (with 0.44 of a layer, against the measured 0.5), and the mean absolute error was 0.18 eV (20% of the mean size) in rev-vdW-DF2, 0.33 (37%) in r²SCAN+rVV10, 0.18 (21%) in optB88-vdW and 0.27 (30%) in RPBE. These are too few for a pass.", "A lower arrangement may exist. A fragment that is no step's reactant has seldom had such a start.", "Of 161 random states and tops on covered faces, a search twice as long from another seed found one lower by over 0.1 eV for 29 (18%), by 1.12 eV at most, and only a higher one for 25. It found one for 1 of the 2 that had none.", "In 14 random cases with no spin in the narrower cells, VASP's r²SCAN+rVV10 gave the saddles' heights over their two ends within 0.008 eV of this program's on average (1.0% of their mean size), and 0.04 eV at worst."], "search": "The learned potential PET-MAD relaxed 112 starts, and then 64 changes to the lowest. The starts brought the free molecule down onto the layer or into a hole in it, or took its poses from the clean face, so a lower form may lie behind a barrier. Some were set aside, as one of the slab's atoms left its site (15 starts); two spectators came within bonding distance (7 starts); a spectator broke up (1 start). Another learned potential relaxed the lowest again. DFT relaxed 5 of the proposed structures.", "reaction": "TiF4(g) → TiF4*", "its_energy_eV": {"covered": {"rev-vdW-DF2": -0.12, "r²SCAN+rVV10": -0.64, "optB88-vdW": -0.2, "RPBE": 1.59, "range": "2.23 eV, 350% of their mean size (0.52 eV without RPBE)", "signs": "differ, but only by RPBE's"}, "clean": {"rev-vdW-DF2": -2.5, "r²SCAN+rVV10": -2.9, "optB88-vdW": -2.66, "RPBE": -1.49}}, "rise_from_the_clean_face_eV": {"rev-vdW-DF2": 2.38, "r²SCAN+rVV10": 2.25, "optB88-vdW": 2.45, "RPBE": 3.09, "range": "0.84 eV, 33% of their mean size (0.20 eV without RPBE)", "signs": "agree"}, "in_rev-vdW-DF2": {"bonded": "Ti to 4 Al and 1 Ti; F to 1 Al (×3); Ti to a spectator's C", "bonded_on_the_clean_face": "Ti to 4 Al and 1 Ti; F to 1 Al (×4)", "bonds_to_the_slab_Å": {"Ti1–Al(s)": [2.74, 2.91, 2.93, 2.95], "Ti1–Ti(s)": [2.98], "F2–Al(s)": [1.81], "F3–Al(s)": [1.85], "F4–Al(s)": [1.82]}, "own_bonds_Å": {"Ti1–F2": 2.1, "Ti1–F3": 2.03, "Ti1–F4": 2.07, "Ti1–F5": 1.83}, "bader_charge_e": -1.48, "bader_charges_e": {"Ti1": 1.75, "F2": -0.87, "F3": -0.86, "F4": -0.86, "F5": -0.64}, "work_function_eV": {"the_layer_alone": 4.17, "with_it": 4.26}, "to_the_nearest_spectators_Å": ["Ti1–C(l) 2.52", "F4–H(l) 2.24", "F3–H(l) 2.24", "F2–H(l) 2.28"], "structure_Å": "Ti1 0.00 0.00 0.84; F2 -1.63 1.32 0.84; F3 1.16 -1.66 1.00; F4 -1.57 -1.35 0.98; F5 -0.20 0.25 2.65; Ti(s) 0.06 -0.15 -2.13; Al(s) 1.82 -1.68 -0.73; Al(s) -1.85 -1.61 -0.80; Al(s) 2.01 1.23 -0.56; Al(s) -2.04 1.11 -0.91; C(l) 2.24 0.91 1.58; H(l) -3.40 -0.12 1.33; H(l) 2.29 -2.71 2.62; H(l) -0.74 3.09 -0.30"}, "notes_on_the_results": {"doubts": ["TiF4*, with the layer, moves an atom of the slab by about 1.81 Å, so it doesn't simply lie on the face as that was cut."]}, "run_times": ["a search for a fragment's layers with the learned potential PET-MAD (182 atoms): 8,131 s on 16 vCPUs (AMD EPYC).", "anneals by molecular dynamics, and relaxations with a learned potential, and not DFT (147 atoms): 135 s on one shared H100.", "relaxations with a learned potential, and not DFT, 2 runs (147 to 152 atoms): 2 s each on one shared H100.", "rev-vdW-DF2 relaxation of a slab in our DFT code, 10 runs (147 to 152 atoms): 289 to 1,227 s each on 16 vCPUs (AMD EPYC, Intel Xeon).", "rev-vdW-DF2 single point on a slab in our DFT code, with a search for lower electronic states, 6 runs (147 to 152 atoms): 41 to 837 s each on 16 vCPUs (AMD EPYC, Intel Xeon).", "a search for a fragment's poses with the learned potential PET-MAD (89 atoms): 943 s on 16 vCPUs (AMD EPYC).", "a search for a fragment's poses among spectators with the learned potential PET-MAD (152 atoms): 3,230 s on 16 vCPUs (AMD EPYC).", "r²SCAN+rVV10 single point on a slab in our DFT code, with a search for lower electronic states, 3 runs (147 to 152 atoms): 215 to 263 s each on 16 vCPUs (AMD EPYC).", "optB88-vdW single point on a slab in our DFT code, with a search for lower electronic states, 2 runs (147 to 152 atoms): 72 s each on 16 vCPUs (AMD EPYC).", "RPBE single point on a slab in our DFT code, with a search for lower electronic states, 2 runs (147 to 152 atoms): 44 to 66 s each on 16 vCPUs (AMD EPYC).", "rev-vdW-DF2 force constants of an adsorbate by finite differences in our DFT code (152 atoms): 440 s on 16 vCPUs (AMD EPYC).", "rev-vdW-DF2 relaxation with a molecule's height held in our DFT code, with the learned potential PET-MAD choosing the steps (152 atoms): 461 s on 16 vCPUs (AMD EPYC).", "optB88-vdW single point on a slab in our DFT code, with a search for lower electronic states (152 atoms): 347 s on 32 vCPUs (Intel Xeon).", "RPBE single point on a slab in our DFT code, with a search for lower electronic states (152 atoms): 778 s on 32 vCPUs (AMD EPYC)."]}